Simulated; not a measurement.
{"formula": "Zr4VGa3", "space_group": "I4/mcm", "property": "relaxed structure and formation energy", "method": {"name": "r²SCAN", "program": "dft", "known_error": "On magnetic metals in our tests, it missed measured formation enthalpies by 0.08 eV per atom and volumes by 2% on average. Its competing phases and elements may have used any of our builds. Put on one zero, their energies agreed within 0.13 meV per atom in nine of ten, but about one magnetic run in fifty ended in another state."}, "notes": ["A learned potential took the relaxation's first steps, and DFT finished it. No distortion of lower symmetry was looked for, except any that an order of spins or orbitals brings, so the crystal may be unstable against one.", "The hull is built from a list of measured and predicted phases of these elements, in the same method. Most of those were relaxed by a learned potential and then loosely by DFT, which in a few left the potential's cell as it was.", "In our tests the cohesive energies of 22 transition metals missed by 0.4 eV per atom on average, and a compound carries its elements' errors in proportion.", "The states at the Fermi level are averaged over about 0.1 eV.", "A label such as Ga1 counts that element's sites, in the structure's order.", "The formation energy is relative to ω-Zr (lower in r²SCAN than its usual form), bcc V and α-Ga.", "Our list of phases has no other structure of this formula, so none was compared.", "r²SCAN can give a metal moments that are too large, or that the real one lacks, and can choose the wrong order."], "caution": "Some of these results are doubtful; see the notes after them.", "values": {"formation_energy_eV_per_atom": -0.545, "energy_above_hull_meV_per_atom": 23, "cohesive_energy_eV_per_atom": 5.04, "band_gap_eV": 0.0, "states_at_fermi_level_per_eV_per_atom": 0.55, "unenhanced_sommerfeld_coefficient_mJ_per_K2_per_mol_of_atoms": 1.31, "density_g_per_cm3": 6.85, "volume_Å3_per_atom": 18.93, "magnetic_order": "ferrimagnetic", "kind_of_order_is_decided_in_this_method": true, "net_moment_μB_per_formula_unit": 1.91, "dimensions_of_bonding": 3, "is_polar": false, "nearest_neighbours_Å": {"Ga–Ga": 2.66, "V–V": 2.66, "V–Ga": 2.67, "Zr–Ga": 2.85}, "neighbours": {"Zr": "6 Ga (3 at 2.85, 1 at 2.91 and 2 at 3.07 Å), 7 Zr at 2.96 to 3.56 Å and 2 V at 3.37 Å", "V": "2 V at 2.66 Å, 4 Ga at 2.67 Å and 8 Zr at 3.37 Å", "Ga1": "2 Ga at 2.66 Å and 8 Zr at 2.85 Å", "Ga2": "2 V at 2.67 Å and 8 Zr (2 at 2.85, 2 at 2.91 and 4 at 3.07 Å)"}, "lowest_mixture_of_other_formulas": [{"formula": "Zr3Ga2", "space_group": "P4/mbm", "share_of_atoms": 0.625, "formation_energy_eV_per_atom": -0.619, "structure_is_from": "the Materials Project"}, {"formula": "ZrGa", "space_group": "I4_1/amd", "share_of_atoms": 0.25, "formation_energy_eV_per_atom": -0.724, "structure_is_from": "the Materials Project"}, {"formula": "V", "share_of_atoms": 0.125}], "energy_above_that_mixture_meV_per_atom": 23}, "structure": {"cell": {"a": 10.672, "c": 5.318}, "sites": [["Zr", "16k", 0.0825, 0.2213, 0], ["V", "4b", 0, 0.5, 0.25], ["Ga", "4a", 0, 0, 0.25], ["Ga", "8h", 0.1535, 0.6535, 0]], "relaxed_in": "r²SCAN", "before_relaxation": {"source": "a guess, made by putting other elements into another crystal's structure, and relaxing or resizing it with learned potentials", "space_group": "I4/mcm", "cell": {"a": 10.673, "c": 5.276}, "sites": [["Zr", "16k", 0.0813, 0.2237, 0], ["V", "4b", 0, 0.5, 0.25], ["Ga", "4a", 0, 0, 0.25], ["Ga", "8h", 0.1536, 0.6536, 0]]}}, "notes_on_the_results": {"notes": ["The relaxed crystal is itself among the listed phases, one built by analogy with a form of Zr₄NbGa₃.", "In its magnetic order, a distortion shifts atoms by up to 0.03 Å, which is averaged out in the structure that is given."]}, "run_times": {"relaxation_and_ground_state": ["The learned potential PET-OMat, first guess at the structure, which DFT may not use (16 atoms): 9 s on 4 vCPUs (Intel Xeon).", "r²SCAN single point, 2 runs (16 atoms): 9 s (160 k-points, light settings) and 20 s (45 k-points, spin-polarised) on 4 vCPUs (AMD EPYC).", "r²SCAN single point, 13 runs (spin-polarised): from 9 s (16 atoms, 160 k-points, light settings) to 92 s (32 atoms, 80 k-points, light settings) on 16 vCPUs (AMD EPYC), summing to 7.2 min.", "r²SCAN relaxation, 4 runs (spin-polarised): from 31 s (32 atoms, 72 k-points, 5 steps) to 82 s (32 atoms, 80 k-points, 4 steps) on 16 vCPUs (AMD EPYC), summing to 3.3 min.", "r²SCAN single point with band energies (32 atoms, 160 k-points, bands at 84 k-points, spin-polarised): 1.7 min on 16 vCPUs (AMD EPYC).", "Together these used 3.3 vCPU-hours."]}}